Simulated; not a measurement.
{"formula": "Sc3Cu2Ga4", "space_group": "C2/m", "property": "plasma frequency and Fermi velocity", "method": {"name": "r²SCAN", "program": "The DFT code and BoltzTraP2 26.3.1", "known_error": "In our tests on 28 metals, its plasma frequencies missed the measured ones by 13% in the median and were mostly too high, most of all in the magnets Fe and FeSn, at 1.7 and 2.6 times the measured."}, "notes": ["BoltzTraP2 interpolated the bands from 3032 irreducible k-points. The sums over the Fermi surface are at 300 K, without spin–orbit coupling. The plasma frequency is Drude's, unscreened. All electrons are taken to have one mean free path λ, which isn't calculated. Correlations that make electrons heavier are left out."], "values": {"plasma_frequency_eV": 3.62, "rms_fermi_velocity_1e5_m_per_s": 4.32, "resistivity_times_mean_free_path_1e-16_ohm_m2": 17.5, "lowest_plasma_frequency_eV": 3.12, "highest_plasma_frequency_eV": 4.24, "resistivity_times_mean_free_path_along_best_axis_1e-16_ohm_m2": 13.1, "resistivity_times_mean_free_path_along_worst_axis_1e-16_ohm_m2": 23.0}, "structure": {"cell": {"a": 9.827, "b": 4.227, "c": 8.016, "beta": 114.4}, "sites": [["Sc", "2a", 0, 0, 0], ["Sc", "4i", 0.33, 0, 0.3444], ["Cu", "4i", 0.3972, 0, 0.7273], ["Ga", "4i", 0.04, 0, 0.3693], ["Ga", "4i", 0.2666, 0, 0.9234]], "relaxed_in": "r²SCAN", "starting_structure": "a calculated one from the Alexandria database"}, "ground_state": {"method": "r²SCAN", "program": "dft", "energy_above_hull_meV_per_atom": 17, "magnetic_order": "none"}, "notes_on_the_results": {"notes": ["The plasma frequency is 4.24 eV at 2° from the normal to the bc plane, 3.41 at 2° from c and 3.12 along b, with a root mean square of 3.62. On their own k-mesh, these sums have 0.45 states per eV and atom at the Fermi level.", "The resistivity times λ is 13.1 × 10⁻¹⁶ Ω m² at 2° from the normal to the bc plane, 19.3 at 2° from c and 23.0 along b, with a harmonic mean of 17.5."]}, "run_times": {"this_property": ["r²SCAN single point with band energies, 8 runs (9 atoms, 288 k-points): from 6 s (bands at 414 k-points) to 37 s (bands at 1,516 k-points) on 16 vCPUs (AMD EPYC), summing to 2.4 min.", "BoltzTraP2, band interpolation and Boltzmann transport, 4 runs (9 atoms, 6 bands): from 4 s (148 irreducible k-points) to 65 s (3,032 irreducible k-points) on 4 vCPUs (AMD EPYC), summing to 82 s.", "Together these used 44 vCPU-minutes."]}}